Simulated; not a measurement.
{"material": "amorphous Si₂₈Ga₁₀Se₆₂", "family": "selector and phase-change alloys", "design": {"base": "Se", "second": "Si", "second_percent": 28, "third": "Ga", "third_percent": 10, "fourth": null, "fourth_percent": 0}, "nominal_atomic_percent": {"Ga": 10.0, "Se": 62.0, "Si": 28.0}, "method": "One cell of this glass, which learned potentials quenched from the melt and DFT then relaxed. One cell's values scatter about the glass's. The melts were cooled under a load, which was chosen to bring six trial glasses near their measured densities. So fast a quench leaves more disorder than a real glass has, and the composition may really crystallise or unmix. VASP then calculated the cells in r²SCAN+rVV10 at one k-point, without spin. A cell counts as relaxed if no force is over 0.15 eV/Å. A learned potential proposes how the ions follow a strain or a field, and directions in which it slides are pinned. That can leave one cell's modulus a fifth too high. The moduli are Voigt's averages, an upper bound. Neighbours are counted within 0.4 Å of the sum of their covalent radii but not across four-membered rings, and their means are over the atoms. The mean bond length averages each kind of bond's median. The formation energy is from the elements' crystals and molecules, whose runs had their own cutoff and k-meshes, with no correction. The electrons' responses are plain r²SCAN's. The spectrum is of independent electrons on a finer mesh, with the empty bands raised by HSE06's shift. Tauc's line is fitted where α is 100,000 to 400,000 per cm. The index is at 1550 nm, from that spectrum alone. The index leaves out the defects' absorption, below the Tauc gap or under 0.25 eV in r²SCAN. A nearly gapless cell's index can be a fifth from the others'.", "check_against_measurements": {"summary": "Against measurements on chalcogenide films and glasses, this method's mean error, and its root-mean-square error in a change, were: density 3% low and 4% (32 cases, and 1 with no value); Young's modulus 14% low and 20% (32 cases); index 7% high and 11% (18 cases); dielectric constant κ 4% high and 24% (8 cases, and 2 with no value); Tauc gap 22% low and 29% (27 cases). Over amorphous materials of all sorts, they were 1% high and 2% for 50 bond lengths, and 1% high and 13% for 53 coordination numbers. Between like materials the Tauc gap did no better than predicting no change. There were too few cases to judge dielectric constant κ. No formation energy or thermal conductivity was compared.", "properties": {"density": {"bar": "met", "least_change_taken_as_resolved": "10%"}, "Young's modulus": {"bar": "missed, with an error in a change of 20%, against a bar of 13% and 44% for predicting no change", "least_change_taken_as_resolved": "22%"}, "refractive index": {"bar": "missed, with an error in a change of 11%, against a bar of 3.5% and 22% for predicting no change", "least_change_taken_as_resolved": "13%"}, "mean bond length": {"bar": "missed, with an error in a change of 2.7% among films, against a bar of 2% and 22% for predicting no change", "least_change_taken_as_resolved": "4%"}, "mean coordination number": {"bar": "missed, with an error in a change of 13% (15% among films), against a bar of 10% and 69% for predicting no change", "least_change_taken_as_resolved": "17%"}}, "failed": {"Tauc gap, between like materials": "an error in a change of 29%, against a bar of 9% and 24% for predicting no change"}}, "atoms_in_the_cell": {"Ga": 10, "Se": 62, "Si": 28}, "density_g_per_cm3": 3.712, "youngs_modulus_gpa": 23.906, "mean_coordination": 2.76, "mean_bond_length_angstrom": 2.332, "formation_energy_ev_per_atom": -0.398, "static_dielectric_constant": 7.975, "refractive_index": 2.325, "tauc_gap_ev": 2.231, "bulk_modulus_gpa": 17.161, "shear_modulus_gpa": 9.428, "electronic_dielectric_constant": 5.447, "hse06_gap_between_levels_at_gamma_ev": 1.685, "failures": [], "structure_from_the_learned_potential": {"cubic_cell_side_angstrom": 14.18, "positions_angstrom": {"Ga": [[13.103, 12.159, 9.07], [11.971, 14.108, 5.576], [10.429, 13.786, 8.25], [10.92, 6.4, 12.374], [12.83, 1.679, 8.13], [6.754, 12.142, 1.641], [11.024, 7.416, 7.586], [13.256, 6.646, 12.641], [7.888, 12.326, 11.079], [11.989, 4.021, 1.104]], "Se": [[2.286, 9.797, 11.135], [1.28, 12.539, 9.008], [7.566, 10.705, 3.632], [9.968, 12.494, 12.127], [9.356, 2.473, 11.566], [5.455, 7.777, 1.86], [14.114, 5.125, 0.351], [6.614, 0.185, 12.012], [11.679, 12.088, 6.995], [8.715, 7.493, 2.368], [3.069, 13.48, 12.17], [1.849, 3.368, 11.542], [14.099, 8.881, 6.16], [2.77, 7.222, 13.903], [6.705, 7.687, 11.349], [10.952, 1.722, 0.474], [14.069, 12.378, 12.675], [5.884, 11.068, 11.228], [0.13, 6.53, 10.502], [11.358, 13.858, 3.337], [9.712, 5.876, 5.616], [3.755, 3.152, 8.455], [3.952, 2.238, 1.152], [7.139, 2.977, 0.352], [7.439, 2.201, 8.707], [10.709, 10.579, 1.289], [10.683, 1.607, 6.856], [2.3, 8.194, 3.515], [13.645, 10.821, 3.236], [12.125, 0.129, 9.934], [13.87, 3.796, 8.243], [5.707, 3.754, 11.743], [9.604, 8.576, 12.599], [4.628, 13.672, 8.783], [5.641, 3.781, 5.108], [7.203, 10.336, 0.126], [3.553, 6.381, 10.398], [1.446, 14.053, 3.022], [6.787, 0.105, 5.793], [8.261, 12.685, 8.608], [0.025, 0.429, 6.354], [4.686, 12.939, 2.417], [4.879, 9.236, 8.322], [12.105, 3.51, 3.416], [13.793, 8.892, 13.692], [2.824, 10.638, 0.639], [1.546, 3.319, 3.754], [3.075, 6.244, 6.55], [3.275, 0.855, 6.14], [6.364, 5.595, 8.329], [0.309, 1.506, 0.347], [8.437, 13.731, 1.165], [12.539, 10.032, 10.07], [8.677, 2.492, 3.559], [9.992, 5.163, 0.202], [9.799, 5.878, 10.335], [2.747, 11.388, 5.199], [6.532, 7.51, 5.384], [12.38, 7.188, 3.18], [10.517, 9.513, 5.051], [8.915, 9.052, 8.563], [12.584, 3.309, 11.775]], "Si": [[1.519, 1.298, 4.783], [1.877, 9.229, 13.275], [0.246, 3.294, 13.133], [12.803, 10.514, 12.255], [1.881, 1.864, 1.994], [5.204, 0.962, 2.669], [1.056, 10.022, 4.584], [4.534, 8.021, 6.419], [10.72, 1.817, 2.872], [6.686, 0.138, 8.059], [9.249, 3.063, 13.771], [5.114, 1.519, 4.964], [10.249, 7.381, 4.146], [4.809, 4.589, 9.848], [4.603, 4.621, 6.934], [3.899, 9.467, 4.76], [4.951, 13.101, 10.963], [8.638, 9.698, 1.761], [8.816, 7.933, 10.399], [0.016, 4.28, 10.419], [12.617, 9.079, 4.379], [7.173, 2.186, 10.969], [5.948, 8.999, 3.745], [5.388, 7.431, 9.567], [3.394, 8.584, 1.436], [10.649, 10.584, 13.154], [7.42, 1.366, 1.997], [1.6, 12.007, 11.18]]}}, "structure_relaxed_by_dft": {"cubic_cell_side_angstrom": 14.184, "positions_angstrom": {"Ga": [[13.09, 12.183, 9.052], [11.884, 13.892, 5.422], [10.319, 13.613, 8.19], [11.327, 5.803, 12.317], [12.632, 1.601, 7.921], [6.756, 12.105, 1.686], [10.976, 7.354, 7.578], [13.59, 6.609, 12.449], [7.832, 12.228, 11.104], [12.42, 4.089, 1.563]], "Se": [[2.354, 10.053, 11.189], [1.23, 12.734, 9.06], [7.772, 10.858, 3.608], [9.962, 12.39, 12.041], [9.351, 2.402, 11.646], [5.367, 8.224, 2.244], [0.896, 5.306, 13.919], [6.654, 0.144, 12.045], [11.676, 11.929, 7.008], [8.59, 7.45, 2.395], [3.023, 13.664, 12.234], [1.582, 2.963, 10.939], [14.123, 8.588, 6.062], [3.271, 7.656, 13.841], [6.931, 7.473, 11.553], [10.884, 1.696, 0.581], [13.984, 12.471, 12.711], [5.762, 11.122, 11.428], [0.113, 6.471, 10.118], [11.1, 13.532, 3.26], [9.601, 5.746, 5.642], [3.712, 3.318, 8.253], [3.93, 2.162, 1.125], [7.157, 3.074, 0.418], [7.485, 2.138, 8.742], [10.727, 10.518, 1.248], [10.496, 1.335, 6.701], [1.864, 7.848, 3.19], [13.535, 10.655, 3.288], [12.01, 0.132, 9.835], [13.316, 3.85, 7.99], [5.593, 3.595, 11.719], [9.924, 8.416, 12.698], [4.549, 13.773, 8.873], [5.566, 3.903, 5.011], [7.2, 10.281, 0.134], [3.629, 6.331, 10.533], [1.301, 14.071, 2.893], [6.661, 0.165, 5.829], [8.112, 12.573, 8.587], [14.108, 0.311, 6.247], [4.697, 12.935, 2.579], [5.059, 9.235, 8.699], [12.108, 2.921, 3.945], [13.909, 8.861, 13.564], [2.545, 10.845, 0.881], [1.484, 3.317, 3.676], [3.289, 6.611, 6.463], [3.162, 0.884, 6.061], [6.432, 5.568, 8.423], [0.335, 1.649, 0.157], [8.308, 13.739, 0.99], [12.64, 10.048, 10.07], [8.626, 2.311, 3.611], [9.872, 5.263, 14.177], [10.067, 5.838, 10.234], [2.45, 11.343, 4.934], [6.756, 7.972, 5.647], [12.211, 7.043, 3.125], [10.473, 9.317, 5.138], [9.015, 9.066, 8.783], [12.538, 3.442, 11.761]], "Si": [[1.382, 1.275, 4.685], [2.011, 9.451, 13.348], [0.418, 3.404, 12.877], [12.845, 10.535, 12.261], [1.81, 1.876, 1.898], [5.183, 0.956, 2.668], [1.1, 9.649, 4.377], [4.704, 8.492, 6.538], [10.685, 1.595, 2.934], [6.618, 0.126, 8.096], [9.304, 3.123, 13.86], [5.036, 1.631, 4.973], [10.131, 7.238, 4.14], [4.796, 4.539, 9.823], [4.674, 4.886, 6.877], [4.561, 10.653, 5.648], [4.897, 13.184, 11.052], [8.639, 9.654, 1.778], [9.039, 7.847, 10.577], [14.018, 4.243, 10.1], [12.572, 8.901, 4.394], [7.201, 2.144, 11.004], [5.85, 9.443, 4.123], [5.532, 7.369, 9.805], [3.267, 8.786, 1.665], [10.654, 10.516, 13.137], [7.393, 1.365, 1.947], [1.547, 12.196, 11.235]]}}, "run_times": ["melt and quench on a learned NEP in LAMMPS, and an anneal on PET-MAD-S 1.6, 6 runs (100 atoms): 1,290 to 1,922 s each on 4 vCPUs (AMD EPYC).", "r²SCAN+rVV10 relaxation in VASP, 6 runs (100 atoms): 416 to 2,733 s each on 16 vCPUs (AMD EPYC, Intel Xeon).", "r²SCAN response to a field in VASP, 4 runs (100 atoms): 936 to 2,208 s each on 16 vCPUs (AMD EPYC, Intel Xeon).", "r²SCAN+rVV10 force constants in VASP, 4 runs (100 atoms): 393 to 1,090 s each on 16 vCPUs (AMD EPYC, Intel Xeon).", "r²SCAN+rVV10 elastic constants in VASP, 5 runs (100 atoms): 532 to 2,661 s each on 16 vCPUs (AMD EPYC, Intel Xeon).", "HSE06 levels in VASP, 4 runs (100 atoms): 175 to 225 s each on 16 vCPUs (AMD EPYC).", "r²SCAN optical spectrum in VASP, 4 runs (100 atoms): 361 to 814 s each on 16 vCPUs (AMD EPYC, Intel Xeon).", "r²SCAN+rVV10 elastic constants in VASP, with no result: 207 s on 16 vCPUs (Intel Xeon)."]}